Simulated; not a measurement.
{"formula": "Hf6InN", "space_group": "R-3", "property": "optical response and colour of a metal", "method": {"name": "r²SCAN", "program": "dft", "known_error": "In our tests on 21 metals, its reflectance near 633 nm missed the measured one by 4 percentage points in the median, but by 19 to 28 in copper, TiN and AuAl₂, and in an earlier test by 38 in VN."}, "notes": ["The spectrum is that of independent particles, without local fields or spin–orbit coupling. The free electrons' damping isn't calculated, but taken as 0.1 eV. The transitions between bands are smeared by 0.1 eV, and their lifetimes, which would smooth peaks and dips, are left out.", "A reflectance is a flat surface's at normal incidence, and the colour is that of its mirror reflection in daylight. They and ε are means over polarisations. The film is free-standing and has that mean ε, and the sunlight is AM1.5G. The sphere is far smaller than the wavelength, and a value for a range is a mean over photon energy.", "The lowest plasmon is taken as the first energy at which ε₁ rises through zero with an ε₂ under 2, or under 5 if that zero is sharp. The strongest peak of energy loss can lie far higher. Over 8 eV ε₁ often grazes zero, so the plasmon can be many eV wide, and another zero could have counted. Its energy hasn't been tested against measurement."], "values": {"unscreened_plasma_energy_of_free_electrons_eV": 2.68, "least_unscreened_plasma_energy_over_polarisations_eV": 2.55, "polarisation_of_plasmon_and_onset": "along c", "lowest_plasmon_eV": 16.38, "interband_onset_eV": null, "reflectance_percent": {"450 nm": 46, "550 nm": 49, "633 nm": 53, "650 nm": 54}, "permittivity_at_633_nm": {"ε1": 0.74, "ε2": 20}, "interband_ε2": {"0.5 eV": 48, "0.75 eV": 45, "1 eV": 32, "1.25 eV": 26, "1.5 eV": 26, "2 eV": 20, "3 eV": 13, "5 eV": 6.9}, "colour_CIELAB": {"L*": 76, "a*": 1, "b*": 4, "C*": 4}, "sunlight_absorbed_by_an_opaque_piece_percent": 46, "daylight_through_a_10_nm_film_percent": 26, "width_of_hyperbolic_range_eV": 0.0, "absorption_of_a_small_sphere_in_water_um2_per_um3": {"400 to 700 nm": 15, "700 to 1350 nm": 5.0}, "mean_interband_ε2_from_800_to_2500_nm": 35}, "structure": {"cell": {"a": 8.468, "c": 7.592}, "sites": [["Hf", "18f", 0.0723, 0.2483, 0.6601], ["In", "3a", 0, 0, 0], ["N", "3b", 0, 0, 0.5]], "relaxed_in": "r²SCAN", "starting_structure": "a calculated one from the Alexandria database"}, "ground_state": {"method": "r²SCAN", "program": "dft", "energy_above_hull_meV_per_atom": 67, "magnetic_order": "none"}, "notes_on_the_results": {"notes": ["The free electrons' plasma energy is 2.68 eV (2.5 across c and 2.9 along c). The plasmon is given for light polarised along c, where the crystal conducts best. That polarisation's ε₁ first rises through zero at 0.46 eV, but with an ε₂ of 52 that is too damped to count as a plasmon. The lowest zero that is sharp, or has little loss, is the plasmon at 16.38 eV.", "For light polarised along c, the ε₂ of the transitions between bands is already over 1 at 0.3 eV, the lowest energy that is looked at, so no onset is given. A clear window, in which it stays under 1 just above the plasmon, is looked for only where the plasmon lies under 5 eV.", "At 633 nm, depending on the polarisation, it reflects 52% across c and 55% along c, a contrast of 3 points.", "The absorption of a small sphere of it in water has no strong, clear peak between 0.5 and 5 eV, but rises to 63 μm² per μm³ by 5 eV. The sphere's plasmon needs ε₁ near −3.5 and a small ε₂.", "From 5.88 eV to 6.92 eV, ε₁ is negative for one polarisation and positive for another, and that is the widest of several such stretches. But to count as hyperbolic it has to be larger in size than ε₂ in both, and no such range is 0.05 eV wide. Within that stretch it comes nearest at 6.40 eV, where ε is 0.51 + 7.0i across c and −0.56 + 7.7i along c."]}, "run_times": {"this_property": ["r²SCAN single point with independent-particle optics (8 atoms, 350 k-points, 76 empty bands): 60 min on 4 vCPUs (AMD EPYC)."]}}